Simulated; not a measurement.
{"formula": "AuSn", "space_group": "I4/mmm", "property": "optical response and colour of a metal", "method": {"name": "r²SCAN", "program": "dft", "known_error": "In our tests on 21 metals, its reflectance near 633 nm missed the measured one by 4 percentage points in the median, but by 19 to 28 in copper, TiN and AuAl₂, and in an earlier test by 38 in VN."}, "notes": ["The spectrum is that of independent particles, without local fields or spin–orbit coupling. The free electrons' damping isn't calculated, but taken as 0.1 eV. The transitions between bands are smeared by 0.1 eV, and their lifetimes, which would smooth peaks and dips, are left out.", "A reflectance is a flat surface's at normal incidence, and the colour is that of its mirror reflection in daylight. They and ε are means over polarisations. The film is free-standing and has that mean ε, and the sunlight is AM1.5G. The sphere is far smaller than the wavelength, and a value for a range is a mean over photon energy.", "r²SCAN puts the filled d bands of Au too high, so any transitions from them begin too low, in a true metal by some tenths of an eV.", "The lowest plasmon is taken as the first energy at which ε₁ rises through zero with an ε₂ under 2, or under 5 if that zero is sharp. The strongest peak of energy loss can lie far higher. Over 8 eV ε₁ often grazes zero, so the plasmon can be many eV wide, and another zero could have counted. Its energy hasn't been tested against measurement."], "structure": {"cell": {"a": 8.174, "c": 5.624}, "sites": [["Au", "8i", 0.2415, 0, 0], ["Sn", "8j", 0.2239, 0.5, 0]], "relaxed_in": "r²SCAN", "starting_structure": "a calculated one from the Alexandria database"}, "values": {"unscreened_plasma_energy_of_free_electrons_eV": 8.12, "least_unscreened_plasma_energy_over_polarisations_eV": 7.95, "polarisation_of_plasmon_and_onset": "none, as they are those of the mean ε", "lowest_plasmon_eV": 10.15, "interband_onset_eV": null, "reflectance_percent": {"450 nm": 84, "550 nm": 81, "633 nm": 80, "650 nm": 81}, "permittivity_at_633_nm": {"ε1": -27, "ε2": 20}, "interband_ε2": {"0.5 eV": 151, "0.75 eV": 59, "1 eV": 38, "1.25 eV": 28, "1.5 eV": 26, "2 eV": 19, "3 eV": 5.4, "5 eV": 3.1}, "plasmonic_quality_−ε1/ε2_at_633_nm": 1.3, "colour_CIELAB": {"L*": 92, "a*": 0, "b*": -2, "C*": 2}, "sunlight_absorbed_by_an_opaque_piece_percent": 15, "daylight_through_a_10_nm_film_percent": 16, "width_of_hyperbolic_range_eV": 0.0, "absorption_of_a_small_sphere_in_water_um2_per_um3": {"400 to 700 nm": 7.1, "700 to 1350 nm": 1.7}, "mean_interband_ε2_from_800_to_2500_nm": 49}, "ground_state": {"method": "r²SCAN", "program": "dft", "energy_above_hull_meV_per_atom": 93, "magnetic_order": "none"}, "notes_on_the_results": {"notes": ["The free electrons' plasma energy is 8.12 eV (8.0 across c and 8.5 along c). With the transitions between bands, the lowest plasmon lies at 10.15 eV, where the mean ε₁ rises through zero and ε₂, with the free electrons' part, is 1.1.", "The mean ε₂ of the transitions between bands is already over 1 at 0.3 eV, the lowest energy that is looked at, so no onset is given. A clear window, in which it stays under 1 just above the plasmon, is looked for only where the plasmon lies under 5 eV.", "At 633 nm, depending on the polarisation, it reflects 78% across c and 86% along c, a contrast of 9 points by the unrounded values.", "The absorption of a small sphere of it in water has no strong, clear peak between 0.5 and 5 eV, but rises to 173 μm² per μm³ by 5 eV. The sphere's plasmon needs ε₁ near −3.5 and a small ε₂.", "The remaining notes are on the crystal's structure and ground state.", "The crystal's relaxation began in space group I4/m with 8 atoms in the primitive cell, and ended within 0.03 Å of the higher symmetry of space group I4/mmm.", "The crystal lies 93 meV per atom above another structure of this formula, a measured one (COD 1510301) in space group P6_3/mmc."]}, "run_times": {"this_property": ["r²SCAN single point with independent-particle optics (8 atoms, 320 k-points, 80-point k-mesh for the optics, 124 bands, k·p interpolation between the k-points): 89 s on 4 vCPUs (AMD EPYC)."]}}